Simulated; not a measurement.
{"formula": "CuMg(SeO4)2", "space_group": "P2_1/c", "property": "surface energy and band edges", "of": {"face": "(0 0 1)", "termination": "O, with O at 1.31 Å, Se at 1.43 Å, O at 1.52 Å and O at 2.74 Å beneath it as cut"}, "method": {"name": "r²SCAN on a slab, with HSE06 for the band edges that are marked so", "program": "dft", "known_error": "Magnets with a gap are untested, and on ten faces of other crystals ionisation energies were on average 0.8 eV too low in r²SCAN and 0.4 eV off in HSE06, and up to 1.7 and 1.1 too low."}, "notes": ["The slab was started in the crystal's magnetic order, and no other was tried at the face.", "The band edges are the crystal's own, and leave out the face's states in the gap.", "The moments are sizes, for each element's outermost atoms, however deep those lie. Each is within a sphere whose radius is about 0.4 of its atom's shortest bond, so a change in that bond at the face changes the value by that alone.", "The cut isn't flat, but goes round some atoms.", "The slab's atoms weren't shaken in DFT, so any distortion that orders the orbitals at the face may have been missed. In our tests with a U on six faces whose ions have a choice of orbitals, shaking lowered two surface energies, by 12 and 23%.", "The slab is bare and stoichiometric. A learned potential (PET-OMat) chose its cut and starting positions, from which r²SCAN relaxed it, with its middle held. A reconstruction may have been missed.", "The remaining notes are on the crystal's structure and ground state.", "r²SCAN can choose the wrong magnetic order, or give one to a crystal that really has none."], "caution": "The crystal's structure or ground state is in some doubt; see the notes after the results.", "structure": {"cell": {"a": 5.024, "b": 8.845, "c": 8.061, "beta": 122.52}, "sites": [["Cu", "2a", 0, 0, 0], ["Mg", "2d", 0.5, 0, 0.5], ["Se", "4e", 0.1857, 0.1834, 0.7257], ["O", "4e", 0.1515, 0.6352, 0.9676], ["O", "4e", 0.1784, 0.127, 0.2438], ["O", "4e", 0.2455, 0.1211, 0.9357], ["O", "4e", 0.4829, 0.1284, 0.7115]], "relaxed_in": "r²SCAN", "starting_structure": "a guess, made by putting other elements into another crystal's structure, and relaxing or resizing it with learned potentials", "slab": {"atoms": 72, "thickness_A": 20.4, "surface_cell": {"a": 5.02, "b": 8.84, "gamma": 90.0}}}, "values": {"surface_energy_J_per_m2": 0.74, "ionisation_energy_eV": 9.61, "electron_affinity_eV": 7.86, "ionisation_energy_hse06_eV": 11.23, "electron_affinity_hse06_eV": 7.01, "gap_at_face_eV": 0.86, "filled_surface_states_above_valence_top_eV": 0.88, "tensile_surface_stress_averaged_over_directions_N_per_m": 0.2, "outer_atoms_move_out_from_slab_middle_A": {"O": 0.0}, "moment_within_spheres_of_topmost_atoms_μB": {"Cu": 0.58}, "their_moment_within_spheres_in_the_crystal_μB": {"Cu": 0.7}}, "ground_state": {"method": "r²SCAN", "program": "dft", "energy_above_hull_meV_per_atom": 0, "magnetic_order": "antiferromagnetic"}, "notes_on_the_results": {"notes": ["The cut breaks 4.5 Cu–O (1.90 Å) and 4.5 Mg–O (2.13 Å) bonds per nm², besides 4.5 Cu–O (2.64 Å) contacts, for the two new faces together.", "The remaining notes are on the crystal's structure and ground state.", "Without a U, the gap in r²SCAN of a compound with moments on an open d shell can be several times too narrow."]}, "run_times": {"this_property": ["The learned potential PET-OMat, first guess at the structure, which DFT may not use (24 atoms): 9 s on 4 vCPUs (AMD EPYC).", "The learned potential PET-OMat, screening and relaxations of candidate slabs, 3 runs (at most 96 atoms): from 2.5 min (1 face) to 12 min (13 faces) on 16 vCPUs, summing to 20 min.", "r²SCAN relaxation in a fixed cell, 6 runs (spin-polarised, cell with vacuum): from 59 s (48 atoms, 8 k-points, 6 steps) to 2.2 min (120 atoms, 4 k-points, 6 steps) on 16 vCPUs, summing to 9.8 min.", "r²SCAN single point, 13 runs (spin-polarised): from 13 s (24 atoms, 63 k-points) to 3.9 min (120 atoms, 9 k-points, cell with vacuum) on 16 vCPUs, summing to 15 min.", "r²SCAN single point with band energies, 4 runs (spin-polarised): from 7 s (24 atoms, 24 k-points, bands at 1 k-point) to 6.3 min (72 atoms, 24 k-points, bands at 29 k-points, cell with vacuum) on 16 vCPUs, summing to 13 min.", "HSE06 single point with band energies (24 atoms, 24 k-points, bands at 4 k-points, spin-polarised): 41 s on 16 vCPUs (AMD EPYC).", "HSE06 single point, 3 runs (spin-polarised, cell with vacuum): from 3.0 min (72 atoms, 4 k-points) to 7.3 min (48 atoms, 8 k-points) on 16 vCPUs, summing to 15 min.", "Together these used 20 vCPU-hours.", "These runs were for 3 cuts of its faces together."]}}